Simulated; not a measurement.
{"material": "amorphous Ba₀.₅Zn₀.₅O₀.₇₃N₀.₁₈ on GaN", "family": "amorphous insulators on GaN and silicon carbide", "design": {"channel": "GaN", "host": "Ba", "guest": "Zn", "share": 0.5, "nitrogen": 0.2}, "what": "one periodic stack of amorphous Ba₀.₅Zn₀.₅O₀.₇₃N₀.₁₈ and GaN(0001), with two interfaces", "formula": "Ba30Ga120Zn30H18N132O51", "method": "Quenched from the melt with the learned potential PET-MAD, and partly relaxed in r²SCAN with the channel's inner planes held. The barriers use this stack's line-up, HSE06 edges for the channel, and dielectric-dependent PBE0 edges for the vibrating glass. The channel is two mirrored halves, whose backs are capped with hydrogen and face each other across a gap.", "check_against_measurements": {"summary": "Barriers for holes were compared with 18 photoemission values from three groups, mostly of simple oxides on GaN. A change of insulator within one group's values was 0.63 eV off, against 1.03 eV for predicting no change, but among the metal oxides alone it was hardly better than predicting no change. Barriers for electrons failed the same check (1.6 eV off, no better than no change), and oxynitrides, the interface's own dipole and the other properties are unchecked.", "properties": {"barrier for holes": {"bar": "missed, with an error in a change of 0.63 eV, where 0.5 was allowed and predicting no change gives 1.03", "least_change_taken_as_resolved": "0.65 eV"}}, "failed": {"barrier for electrons": "an error in a change of 1.63 eV, against a bar of 0.50 and 1.60 for predicting no change"}}, "known_limit": "Against 12 measured cases on GaN and SiC, ten of this method's conduction edges were within about 0.8 eV, as often high as low. MgO's was about 3 eV too low, and that of an oxide of Al and Ti 1.5 eV too high. So a change in the barrier for electrons between insulators was no better than predicting none.", "caveats": ["By our own rule, a cell is partly crystallised if its cations' strongest Bragg peak is over half a perfect crystal's. Glassy ones have 0.15 to 0.4 of it, and some lie between.", "The hybrid's gaps of these glasses can miss those of real films by about 2 eV either way. Silica's is 9.9 eV against a measured 8.9 (Afanas'ev and Stesmans, 2000), and MgO's barriers on GaN are 2.3 eV for holes and 0.1 for electrons, against a measured 1.2 and 2.8 (Supardan and colleagues, 2019)."], "against_photoemission": "This very pair wasn't compared. In the check's ZnO on GaN, the barrier for holes is 0.71 eV below one group's measured value. Nitrogen moves the valence edge, and this design may miss by another amount.", "quench_ps": 13.8, "partly_crystallised": false, "strongest_bragg_peak_of_the_cations": 0.131, "barriers_ev": {"electrons": 0.065, "holes": -0.067}, "r2scan_gap_at_one_k_point_ev": 0.096, "largest_force_left_ev_angstrom": 0.203, "structure_from_learned_potential": {"lattice_angstrom": [[9.567, 5.524, 0.0], [-9.567, 5.524, 0.0], [0.0, 0.0, 52.583]], "sites_fractional": [["Ga", 0.9969, 0.5, 0.5347], ["Ga", 0.1589, 0.8259, 0.5357], ["Ga", 0.9988, 0.0033, 0.5362], ["Ga", 0.1672, 0.3332, 0.5324], ["Ga", 0.3326, 0.6702, 0.5309], ["Ga", 0.3285, 0.1667, 0.5352], ["Ga", 0.4931, 0.5006, 0.5346], ["Ga", 0.6639, 0.8419, 0.5336], ["Ga", 0.4983, 0.0038, 0.5333], ["Ga", 0.6693, 0.3387, 0.5362], ["Ga", 0.8358, 0.671, 0.5332], ["Ga", 0.8304, 0.1664, 0.5233], ["N", 0.1616, 0.6643, 0.5211], ["N", 0.328, 0.9983, 0.5223], ["N", 0.1654, 0.1664, 0.5211], ["N", 0.3317, 0.5016, 0.5205], ["N", 0.4999, 0.8394, 0.5205], ["N", 0.4997, 0.3349, 0.5227], ["N", 0.6639, 0.6703, 0.5225], ["N", 0.8314, 0.9995, 0.5204], ["N", 0.6646, 0.1717, 0.5213], ["N", 0.8319, 0.5014, 0.5219], ["N", 0.0002, 0.8369, 0.5217], ["N", 0.9989, 0.3348, 0.5208], ["Ga", 0.1656, 0.6672, 0.4842], ["Ga", 0.3312, 0.9994, 0.4849], ["Ga", 0.1667, 0.1657, 0.4844], ["Ga", 0.334, 0.5001, 0.4837], ["Ga", 0.5005, 0.8344, 0.4837], ["Ga", 0.4994, 0.3333, 0.4851], ["Ga", 0.6661, 0.6664, 0.4847], ["Ga", 0.8339, 0.9964, 0.4831], ["Ga", 0.6628, 0.1675, 0.4832], ["Ga", 0.8329, 0.5, 0.4847], ["Ga", 0.0009, 0.8342, 0.4848], ["Ga", 0.0034, 0.3371, 0.4831], ["N", 0.0, 0.5, 0.472], ["N", 0.1667, 0.8333, 0.472], ["N", 0.0, 0.0, 0.472], ["N", 0.1667, 0.3333, 0.472], ["N", 0.3333, 0.6667, 0.472], ["N", 0.3333, 0.1667, 0.472], ["N", 0.5, 0.5, 0.472], ["N", 0.6667, 0.8333, 0.472], ["N", 0.5, 0.0, 0.472], ["N", 0.6667, 0.3333, 0.472], ["N", 0.8333, 0.6667, 0.472], ["N", 0.8333, 0.1667, 0.472], ["Ga", 0.0, 0.5, 0.4348], ["Ga", 0.1667, 0.8333, 0.4348], ["Ga", 0.0, 0.0, 0.4348], ["Ga", 0.1667, 0.3333, 0.4348], ["Ga", 0.3333, 0.6667, 0.4348], ["Ga", 0.3333, 0.1667, 0.4348], ["Ga", 0.5, 0.5, 0.4348], ["Ga", 0.6667, 0.8333, 0.4348], ["Ga", 0.5, 0.0, 0.4348], ["Ga", 0.6667, 0.3333, 0.4348], ["Ga", 0.8333, 0.6667, 0.4348], ["Ga", 0.8333, 0.1667, 0.4348], ["N", 0.1667, 0.6667, 0.4226], ["N", 0.3333, 1.0, 0.4226], ["N", 0.1667, 0.1667, 0.4226], ["N", 0.3333, 0.5, 0.4226], ["N", 0.5, 0.8333, 0.4226], ["N", 0.5, 0.3333, 0.4226], ["N", 0.6667, 0.6667, 0.4226], ["N", 0.8333, 1.0, 0.4226], ["N", 0.6667, 0.1667, 0.4226], ["N", 0.8333, 0.5, 0.4226], ["N", 0.0, 0.8333, 0.4226], ["N", 1.0, 0.3333, 0.4226], ["Ga", 0.1667, 0.6667, 0.3854], ["Ga", 0.3333, 1.0, 0.3854], ["Ga", 0.1667, 0.1667, 0.3854], ["Ga", 0.3333, 0.5, 0.3854], ["Ga", 0.5, 0.8333, 0.3854], ["Ga", 0.5, 0.3333, 0.3854], ["Ga", 0.6667, 0.6667, 0.3854], ["Ga", 0.8333, 1.0, 0.3854], ["Ga", 0.6667, 0.1667, 0.3854], ["Ga", 0.8333, 0.5, 0.3854], ["Ga", 0.0, 0.8333, 0.3854], ["Ga", 1.0, 0.3333, 0.3854], ["N", 0.0, 0.5, 0.3732], ["N", 0.1667, 0.8333, 0.3732], ["N", 0.0, 0.0, 0.3732], ["N", 0.1667, 0.3333, 0.3732], ["N", 0.3333, 0.6667, 0.3732], ["N", 0.3333, 0.1667, 0.3732], ["N", 0.5, 0.5, 0.3732], ["N", 0.6667, 0.8333, 0.3732], ["N", 0.5, 0.0, 0.3732], ["N", 0.6667, 0.3333, 0.3732], ["N", 0.8333, 0.6667, 0.3732], ["N", 0.8333, 0.1667, 0.3732], ["Ga", 0.0, 0.5, 0.336], ["Ga", 0.1667, 0.8333, 0.336], ["Ga", 0.0, 0.0, 0.336], ["Ga", 0.1667, 0.3333, 0.336], ["Ga", 0.3333, 0.6667, 0.336], ["Ga", 0.3333, 0.1667, 0.336], ["Ga", 0.5, 0.5, 0.336], ["Ga", 0.6667, 0.8333, 0.336], ["Ga", 0.5, 0.0, 0.336], ["Ga", 0.6667, 0.3333, 0.336], ["Ga", 0.8333, 0.6667, 0.336], ["Ga", 0.8333, 0.1667, 0.336], ["N", 0.1667, 0.6667, 0.3238], ["N", 0.3333, 1.0, 0.3238], ["N", 0.1667, 0.1667, 0.3238], ["N", 0.3333, 0.5, 0.3238], ["N", 0.5, 0.8333, 0.3238], ["N", 0.5, 0.3333, 0.3238], ["N", 0.6667, 0.6667, 0.3238], ["N", 0.8333, 1.0, 0.3238], ["N", 0.6667, 0.1667, 0.3238], ["N", 0.8333, 0.5, 0.3238], ["N", 0.0, 0.8333, 0.3238], ["N", 1.0, 0.3333, 0.3238], ["H", 0.3333, 1.0, 0.3044], ["H", 0.1667, 0.1667, 0.3044], ["H", 0.3333, 0.5, 0.3044], ["H", 0.5, 0.8333, 0.3044], ["H", 0.6667, 0.6667, 0.3044], ["H", 0.6667, 0.1667, 0.3044], ["H", 0.8333, 0.5, 0.3044], ["H", 0.0, 0.8333, 0.3044], ["H", 1.0, 0.3333, 0.3044], ["Ga", 0.0101, 0.5234, 0.001], ["Ga", 0.1558, 0.8128, 0.0013], ["Ga", 0.0001, 0.9899, 0.9988], ["Ga", 0.1644, 0.3332, 0.0066], ["Ga", 0.3395, 0.6667, 0.0128], ["Ga", 0.3319, 0.1729, 0.9964], ["Ga", 0.5085, 0.5018, 0.9972], ["Ga", 0.6717, 0.846, 0.9987], ["Ga", 0.4896, 0.9949, 0.9988], ["Ga", 0.6751, 0.3297, 0.996], ["Ga", 0.8316, 0.6645, 0.0079], ["Ga", 0.8434, 0.1738, 0.9975], ["N", 0.175, 0.6676, 0.0169], ["N", 0.321, 0.9966, 0.0098], ["N", 0.1635, 0.1646, 0.0113], ["N", 0.3388, 0.497, 0.0118], ["N", 0.5043, 0.8373, 0.0131], ["N", 0.5045, 0.3323, 0.0101], ["N", 0.6669, 0.6728, 0.0113], ["N", 0.8413, 0.0061, 0.0111], ["N", 0.6668, 0.1607, 0.0098], ["N", 0.8333, 0.4973, 0.0127], ["N", 0.0008, 0.8288, 0.014], ["N", 0.0032, 0.3471, 0.0113], ["Ga", 0.1643, 0.667, 0.0529], ["Ga", 0.3321, 0.0004, 0.0485], ["Ga", 0.1668, 0.1636, 0.0497], ["Ga", 0.3352, 0.4969, 0.0516], ["Ga", 0.5057, 0.8395, 0.0509], ["Ga", 0.501, 0.3322, 0.048], ["Ga", 0.6646, 0.6676, 0.0499], ["Ga", 0.8351, 0.0016, 0.0487], ["Ga", 0.667, 0.1666, 0.0481], ["Ga", 0.8319, 0.4968, 0.0504], ["Ga", 0.0016, 0.8349, 0.051], ["Ga", 0.9978, 0.3342, 0.0499], ["N", 0.0, 0.5, 0.0616], ["N", 0.1667, 0.8333, 0.0616], ["N", 0.0, 0.0, 0.0616], ["N", 0.1667, 0.3333, 0.0616], ["N", 0.3333, 0.6667, 0.0616], ["N", 0.3333, 0.1667, 0.0616], ["N", 0.5, 0.5, 0.0616], ["N", 0.6667, 0.8333, 0.0616], ["N", 0.5, 0.0, 0.0616], ["N", 0.6667, 0.3333, 0.0616], ["N", 0.8333, 0.6667, 0.0616], ["N", 0.8333, 0.1667, 0.0616], ["Ga", 0.0, 0.5, 0.0988], ["Ga", 0.1667, 0.8333, 0.0988], ["Ga", 0.0, 0.0, 0.0988], ["Ga", 0.1667, 0.3333, 0.0988], ["Ga", 0.3333, 0.6667, 0.0988], ["Ga", 0.3333, 0.1667, 0.0988], ["Ga", 0.5, 0.5, 0.0988], ["Ga", 0.6667, 0.8333, 0.0988], ["Ga", 0.5, 0.0, 0.0988], ["Ga", 0.6667, 0.3333, 0.0988], ["Ga", 0.8333, 0.6667, 0.0988], ["Ga", 0.8333, 0.1667, 0.0988], ["N", 0.1667, 0.6667, 0.111], ["N", 0.3333, 1.0, 0.111], ["N", 0.1667, 0.1667, 0.111], ["N", 0.3333, 0.5, 0.111], ["N", 0.5, 0.8333, 0.111], ["N", 0.5, 0.3333, 0.111], ["N", 0.6667, 0.6667, 0.111], ["N", 0.8333, 1.0, 0.111], ["N", 0.6667, 0.1667, 0.111], ["N", 0.8333, 0.5, 0.111], ["N", 0.0, 0.8333, 0.111], ["N", 1.0, 0.3333, 0.111], ["Ga", 0.1667, 0.6667, 0.1482], ["Ga", 0.3333, 1.0, 0.1482], ["Ga", 0.1667, 0.1667, 0.1482], ["Ga", 0.3333, 0.5, 0.1482], ["Ga", 0.5, 0.8333, 0.1482], ["Ga", 0.5, 0.3333, 0.1482], ["Ga", 0.6667, 0.6667, 0.1482], ["Ga", 0.8333, 1.0, 0.1482], ["Ga", 0.6667, 0.1667, 0.1482], ["Ga", 0.8333, 0.5, 0.1482], ["Ga", 0.0, 0.8333, 0.1482], ["Ga", 1.0, 0.3333, 0.1482], ["N", 0.0, 0.5, 0.1603], ["N", 0.1667, 0.8333, 0.1603], ["N", 0.0, 0.0, 0.1603], ["N", 0.1667, 0.3333, 0.1603], ["N", 0.3333, 0.6667, 0.1603], ["N", 0.3333, 0.1667, 0.1603], ["N", 0.5, 0.5, 0.1603], ["N", 0.6667, 0.8333, 0.1603], ["N", 0.5, 0.0, 0.1603], ["N", 0.6667, 0.3333, 0.1603], ["N", 0.8333, 0.6667, 0.1603], ["N", 0.8333, 0.1667, 0.1603], ["Ga", 0.0, 0.5, 0.1976], ["Ga", 0.1667, 0.8333, 0.1976], ["Ga", 0.0, 0.0, 0.1976], ["Ga", 0.1667, 0.3333, 0.1976], ["Ga", 0.3333, 0.6667, 0.1976], ["Ga", 0.3333, 0.1667, 0.1976], ["Ga", 0.5, 0.5, 0.1976], ["Ga", 0.6667, 0.8333, 0.1976], ["Ga", 0.5, 0.0, 0.1976], ["Ga", 0.6667, 0.3333, 0.1976], ["Ga", 0.8333, 0.6667, 0.1976], ["Ga", 0.8333, 0.1667, 0.1976], ["N", 0.1667, 0.6667, 0.2097], ["N", 0.3333, 1.0, 0.2097], ["N", 0.1667, 0.1667, 0.2097], ["N", 0.3333, 0.5, 0.2097], ["N", 0.5, 0.8333, 0.2097], ["N", 0.5, 0.3333, 0.2097], ["N", 0.6667, 0.6667, 0.2097], ["N", 0.8333, 1.0, 0.2097], ["N", 0.6667, 0.1667, 0.2097], ["N", 0.8333, 0.5, 0.2097], ["N", 0.0, 0.8333, 0.2097], ["N", 1.0, 0.3333, 0.2097], ["H", 0.3333, 1.0, 0.2291], ["H", 0.1667, 0.1667, 0.2291], ["H", 0.3333, 0.5, 0.2291], ["H", 0.5, 0.8333, 0.2291], ["H", 0.6667, 0.6667, 0.2291], ["H", 0.6667, 0.1667, 0.2291], ["H", 0.8333, 0.5, 0.2291], ["H", 0.0, 0.8333, 0.2291], ["H", 1.0, 0.3333, 0.2291], ["O", 0.6541, 0.8469, 0.5697], ["Zn", 0.1373, 0.3984, 0.7865], ["Zn", 0.0095, 0.7921, 0.7158], ["Ba", 0.4015, 0.7644, 0.7653], ["N", 0.7731, 0.8458, 0.8909], ["N", 0.2373, 0.3799, 0.919], ["Zn", 0.3171, 0.5039, 0.5822], ["Ba", 0.9839, 0.456, 0.9364], ["N", 0.1514, 0.81, 0.5733], ["Ba", 0.725, 0.0676, 0.8036], ["Zn", 0.3378, 0.6821, 0.6343], ["N", 0.521, 0.5242, 0.9608], ["Ba", 0.0289, 0.0469, 0.8212], ["Ba", 0.3573, 0.3771, 0.6391], ["N", 0.8444, 0.9567, 0.9037], ["Zn", 0.1208, 0.0347, 0.746], ["O", 0.8337, 0.0791, 0.8502], ["Ba", 0.3611, 0.4104, 0.8267], ["Zn", 0.2257, 0.3865, 0.7043], ["Ba", 0.3525, 0.0954, 0.7942], ["N", 0.4897, 0.5077, 0.573], ["Zn", 0.0007, 0.0233, 0.6312], ["O", 0.8473, 0.7894, 0.8367], ["Ba", 0.0465, 0.3888, 0.6456], ["O", 0.1293, 0.8728, 0.8085], ["Ba", 0.2784, 0.1374, 0.6915], ["O", 0.0719, 0.6648, 0.9733], ["N", 0.868, 0.8308, 0.7078], ["O", 0.6696, 0.3408, 0.5717], ["Zn", 0.6082, 0.4212, 0.954], ["O", 0.1655, 0.3356, 0.5671], ["Zn", 0.023, 0.809, 0.7748], ["Zn", 0.1647, 0.6431, 0.5825], ["Ba", 0.6196, 0.1522, 0.8666], ["O", 0.1044, 0.7708, 0.7449], ["O", 0.62, 0.2947, 0.7321], ["O", 0.8202, 0.3017, 0.6237], ["Zn", 0.6599, 0.6772, 0.5724], ["O", 0.7319, 0.6127, 0.6541], ["Zn", 0.6363, 0.3711, 0.8247], ["Zn", 0.9546, 0.6993, 0.8211], ["O", 0.4243, 0.8924, 0.8599], ["O", 0.4243, 0.4163, 0.702], ["O", 0.3059, 0.1925, 0.9615], ["O", 0.746, 0.2867, 0.8237], ["Zn", 0.8809, 0.1297, 0.8854], ["Zn", 0.7966, 0.8294, 0.7419], ["Ba", 0.9105, 0.092, 0.6973], ["N", 0.9479, 0.9501, 0.766], ["Zn", 0.3501, 0.38, 0.9458], ["O", 0.6599, 0.8642, 0.9639], ["Zn", 0.5356, 0.1031, 0.7403], ["O", 0.1378, 0.2608, 0.6759], ["Ba", 0.2166, 0.8849, 0.6394], ["O", 0.4417, 0.9508, 0.965], ["O", 0.9962, 0.8544, 0.6215], ["O", 0.0022, 0.9379, 0.9654], ["O", 0.2899, 0.5561, 0.7959], ["O", 0.536, 0.0484, 0.7762], ["Zn", 0.4193, 0.7243, 0.8493], ["O", 0.1275, 0.2139, 0.7303], ["Ba", 0.3615, 0.2574, 0.8874], ["Ba", 0.9157, 0.2215, 0.5843], ["O", 0.8756, 0.6297, 0.7884], ["O", 0.1075, 0.2046, 0.6187], ["Ba", 0.6419, 0.4034, 0.684], ["O", 0.397, 0.0489, 0.9014], ["N", 0.2634, 0.6976, 0.914], ["O", 0.8623, 0.2847, 0.8947], ["O", 0.2168, 0.5397, 0.6093], ["Ba", 0.67, 0.7856, 0.6262], ["Zn", 0.4978, 0.3414, 0.5767], ["Zn", 0.2784, 0.895, 0.7268], ["O", 0.4472, 0.2116, 0.6541], ["Zn", 0.1943, 0.6772, 0.6901], ["O", 0.1749, 0.8448, 0.6932], ["N", 0.9845, 0.0168, 0.5711], ["O", 0.3071, 0.0815, 0.7415], ["Zn", 0.3724, 0.8603, 0.8961], ["N", 0.7145, 0.3445, 0.9598], ["Zn", 0.2767, 0.5424, 0.8991], ["Ba", 0.4226, 0.367, 0.7497], ["O", 0.5017, 0.0132, 0.5685], ["Zn", 0.7332, 0.8688, 0.8528], ["Zn", 0.8337, 0.7742, 0.673], ["Zn", 0.1635, 0.1658, 0.5836], ["O", 0.9826, 0.6284, 0.8523], ["Ba", 0.0081, 0.4254, 0.8509], ["O", 0.2496, 0.1429, 0.8463], ["Ba", 0.5727, 0.1486, 0.6157], ["Ba", 0.6753, 0.6785, 0.7955], ["Zn", 0.0069, 0.8647, 0.5832], ["O", 0.8544, 0.9535, 0.6568], ["O", 0.1716, 0.6553, 0.6544], ["O", 0.8322, 0.6844, 0.5688], ["Zn", 0.4846, 0.8439, 0.583], ["O", 0.4557, 0.8684, 0.6189], ["O", 0.5504, 0.3943, 0.7956], ["Ba", 0.791, 0.391, 0.7706], ["O", 0.9915, 0.4836, 0.5694], ["O", 0.3401, 0.6785, 0.5657], ["Zn", 0.3134, 0.9879, 0.5758], ["O", 0.6044, 0.7215, 0.7509], ["N", 0.3331, 0.1672, 0.5729], ["O", 0.8935, 0.2106, 0.9635], ["Ba", 0.7781, 0.7607, 0.9425], ["O", 0.5805, 0.788, 0.8283], ["O", 0.1994, 0.2469, 0.7881], ["O", 0.4578, 0.634, 0.6522], ["O", 0.5748, 0.3876, 0.8577], ["O", 0.9505, 0.2732, 0.7786], ["O", 0.2911, 0.5411, 0.8613], ["Ba", 0.3932, 0.695, 0.954], ["Ba", 0.039, 0.1425, 0.9385], ["Ba", 0.1915, 0.8863, 0.8568], ["O", 0.461, 0.9229, 0.7237], ["Ba", 0.8513, 0.5377, 0.6042], ["O", 0.2468, 0.5694, 0.7097], ["Ba", 0.7722, 0.6154, 0.873], ["Ba", 0.5094, 0.6912, 0.6995], ["Zn", 0.0249, 0.1631, 0.7642], ["Ba", 0.6587, 0.0995, 0.9398], ["Ba", 0.2385, 0.9414, 0.9432]]}, "structure_after_r2scan": {"lattice_angstrom": [[9.567, 5.524, 0.0], [-9.567, 5.524, 0.0], [0.0, 0.0, 52.583]], "sites_fractional": [["Ga", 0.9974, 0.4993, 0.5349], ["Ga", 0.1595, 0.8251, 0.5358], ["Ga", 0.9987, 0.0021, 0.5367], ["Ga", 0.1675, 0.3325, 0.5327], ["Ga", 0.333, 0.6695, 0.5313], ["Ga", 0.3287, 0.1656, 0.5355], ["Ga", 0.4927, 0.4994, 0.5349], ["Ga", 0.6639, 0.8407, 0.5339], ["Ga", 0.4987, 0.0027, 0.5337], ["Ga", 0.67, 0.3381, 0.5364], ["Ga", 0.8368, 0.6701, 0.5337], ["Ga", 0.8308, 0.1656, 0.5241], ["N", 0.1623, 0.6637, 0.5211], ["N", 0.3289, 0.9979, 0.5223], ["N", 0.1657, 0.1657, 0.5213], ["N", 0.332, 0.501, 0.5206], ["N", 0.5002, 0.8386, 0.5206], ["N", 0.4999, 0.3342, 0.5228], ["N", 0.6644, 0.6692, 0.5227], ["N", 0.8316, 0.9987, 0.5206], ["N", 0.6649, 0.171, 0.5215], ["N", 0.8323, 0.5008, 0.522], ["N", 0.0005, 0.836, 0.5218], ["N", 0.9994, 0.3341, 0.5209], ["Ga", 0.1656, 0.6672, 0.4843], ["Ga", 0.3313, 0.9994, 0.4851], ["Ga", 0.1668, 0.1657, 0.4847], ["Ga", 0.334, 0.5001, 0.4839], ["Ga", 0.5005, 0.8344, 0.4839], ["Ga", 0.4995, 0.3332, 0.4853], ["Ga", 0.6662, 0.6664, 0.4849], ["Ga", 0.8338, 0.9966, 0.4834], ["Ga", 0.663, 0.1675, 0.4835], ["Ga", 0.833, 0.5001, 0.4848], ["Ga", 0.0009, 0.834, 0.4849], ["Ga", 0.0033, 0.3369, 0.4833], ["N", 0.0, 0.5, 0.472], ["N", 0.1667, 0.8333, 0.472], ["N", 0.0, 0.0, 0.472], ["N", 0.1667, 0.3333, 0.472], ["N", 0.3333, 0.6667, 0.472], ["N", 0.3333, 0.1667, 0.472], ["N", 0.5, 0.5, 0.472], ["N", 0.6667, 0.8333, 0.472], ["N", 0.5, 0.0, 0.472], ["N", 0.6667, 0.3333, 0.472], ["N", 0.8333, 0.6667, 0.472], ["N", 0.8333, 0.1667, 0.472], ["Ga", 0.0, 0.5, 0.4348], ["Ga", 0.1667, 0.8333, 0.4348], ["Ga", 0.0, 0.0, 0.4348], ["Ga", 0.1667, 0.3333, 0.4348], ["Ga", 0.3333, 0.6667, 0.4348], ["Ga", 0.3333, 0.1667, 0.4348], ["Ga", 0.5, 0.5, 0.4348], ["Ga", 0.6667, 0.8333, 0.4348], ["Ga", 0.5, 0.0, 0.4348], ["Ga", 0.6667, 0.3333, 0.4348], ["Ga", 0.8333, 0.6667, 0.4348], ["Ga", 0.8333, 0.1667, 0.4348], ["N", 0.1667, 0.6667, 0.4226], ["N", 0.3333, 1.0, 0.4226], ["N", 0.1667, 0.1667, 0.4226], ["N", 0.3333, 0.5, 0.4226], ["N", 0.5, 0.8333, 0.4226], ["N", 0.5, 0.3333, 0.4226], ["N", 0.6667, 0.6667, 0.4226], ["N", 0.8333, 1.0, 0.4226], ["N", 0.6667, 0.1667, 0.4226], ["N", 0.8333, 0.5, 0.4226], ["N", 0.0, 0.8333, 0.4226], ["N", 1.0, 0.3333, 0.4226], ["Ga", 0.1667, 0.6667, 0.3854], ["Ga", 0.3333, 1.0, 0.3854], ["Ga", 0.1667, 0.1667, 0.3854], ["Ga", 0.3333, 0.5, 0.3854], ["Ga", 0.5, 0.8333, 0.3854], ["Ga", 0.5, 0.3333, 0.3854], ["Ga", 0.6667, 0.6667, 0.3854], ["Ga", 0.8333, 1.0, 0.3854], ["Ga", 0.6667, 0.1667, 0.3854], ["Ga", 0.8333, 0.5, 0.3854], ["Ga", 0.0, 0.8333, 0.3854], ["Ga", 1.0, 0.3333, 0.3854], ["N", 0.0, 0.5, 0.3732], ["N", 0.1667, 0.8333, 0.3732], ["N", 0.0, 0.0, 0.3732], ["N", 0.1667, 0.3333, 0.3732], ["N", 0.3333, 0.6667, 0.3732], ["N", 0.3333, 0.1667, 0.3732], ["N", 0.5, 0.5, 0.3732], ["N", 0.6667, 0.8333, 0.3732], ["N", 0.5, 0.0, 0.3732], ["N", 0.6667, 0.3333, 0.3732], ["N", 0.8333, 0.6667, 0.3732], ["N", 0.8333, 0.1667, 0.3732], ["Ga", 0.0, 0.5, 0.336], ["Ga", 0.1667, 0.8333, 0.336], ["Ga", 0.0, 0.0, 0.336], ["Ga", 0.1667, 0.3333, 0.336], ["Ga", 0.3333, 0.6667, 0.336], ["Ga", 0.3333, 0.1667, 0.336], ["Ga", 0.5, 0.5, 0.336], ["Ga", 0.6667, 0.8333, 0.336], ["Ga", 0.5, 0.0, 0.336], ["Ga", 0.6667, 0.3333, 0.336], ["Ga", 0.8333, 0.6667, 0.336], ["Ga", 0.8333, 0.1667, 0.336], ["N", 0.1667, 0.6667, 0.3238], ["N", 0.3333, 1.0, 0.3238], ["N", 0.1667, 0.1667, 0.3238], ["N", 0.3333, 0.5, 0.3238], ["N", 0.5, 0.8333, 0.3238], ["N", 0.5, 0.3333, 0.3238], ["N", 0.6667, 0.6667, 0.3238], ["N", 0.8333, 1.0, 0.3238], ["N", 0.6667, 0.1667, 0.3238], ["N", 0.8333, 0.5, 0.3238], ["N", 0.0, 0.8333, 0.3238], ["N", 1.0, 0.3333, 0.3238], ["H", 0.3333, 1.0, 0.3044], ["H", 0.1667, 0.1667, 0.3044], ["H", 0.3333, 0.5, 0.3044], ["H", 0.5, 0.8333, 0.3044], ["H", 0.6667, 0.6667, 0.3044], ["H", 0.6667, 0.1667, 0.3044], ["H", 0.8333, 0.5, 0.3044], ["H", 0.0, 0.8333, 0.3044], ["H", 1.0, 0.3333, 0.3044], ["Ga", 0.0114, 0.5199, 0.001], ["Ga", 0.1562, 0.8124, 0.0014], ["Ga", 0.0036, 0.9944, 0.9984], ["Ga", 0.1698, 0.3403, 0.9938], ["Ga", 0.3408, 0.6662, 0.0122], ["Ga", 0.332, 0.1718, 0.9968], ["Ga", 0.5027, 0.5019, 0.9972], ["Ga", 0.6723, 0.8462, 0.9984], ["Ga", 0.4882, 0.9931, 0.9989], ["Ga", 0.6735, 0.3318, 0.9956], ["Ga", 0.8336, 0.6648, 0.007], ["Ga", 0.8434, 0.1753, 0.9974], ["N", 0.1762, 0.6677, 0.0168], ["N", 0.3215, 0.9955, 0.0105], ["N", 0.1654, 0.1675, 0.0105], ["N", 0.3389, 0.498, 0.0129], ["N", 0.5055, 0.8381, 0.0134], ["N", 0.505, 0.3341, 0.0106], ["N", 0.6689, 0.673, 0.0111], ["N", 0.8411, 0.0063, 0.0111], ["N", 0.6648, 0.1611, 0.0098], ["N", 0.8343, 0.4977, 0.0125], ["N", 0.0013, 0.8294, 0.0138], ["N", 0.0055, 0.3458, 0.0107], ["Ga", 0.1649, 0.6667, 0.0525], ["Ga", 0.3317, 0.001, 0.0483], ["Ga", 0.1668, 0.1671, 0.0476], ["Ga", 0.3329, 0.4934, 0.05], ["Ga", 0.505, 0.8388, 0.0507], ["Ga", 0.5009, 0.3325, 0.0478], ["Ga", 0.6644, 0.6671, 0.0492], ["Ga", 0.8358, 0.0022, 0.0483], ["Ga", 0.6674, 0.1668, 0.0477], ["Ga", 0.8323, 0.4967, 0.0499], ["Ga", 0.0015, 0.8355, 0.0505], ["Ga", 0.0017, 0.3346, 0.048], ["N", 0.0, 0.5, 0.0616], ["N", 0.1667, 0.8333, 0.0616], ["N", 0.0, 0.0, 0.0616], ["N", 0.1667, 0.3333, 0.0616], ["N", 0.3333, 0.6667, 0.0616], ["N", 0.3333, 0.1667, 0.0616], ["N", 0.5, 0.5, 0.0616], ["N", 0.6667, 0.8333, 0.0616], ["N", 0.5, 0.0, 0.0616], ["N", 0.6667, 0.3333, 0.0616], ["N", 0.8333, 0.6667, 0.0616], ["N", 0.8333, 0.1667, 0.0616], ["Ga", 0.0, 0.5, 0.0988], ["Ga", 0.1667, 0.8333, 0.0988], ["Ga", 0.0, 0.0, 0.0988], ["Ga", 0.1667, 0.3333, 0.0988], ["Ga", 0.3333, 0.6667, 0.0988], ["Ga", 0.3333, 0.1667, 0.0988], ["Ga", 0.5, 0.5, 0.0988], ["Ga", 0.6667, 0.8333, 0.0988], ["Ga", 0.5, 0.0, 0.0988], ["Ga", 0.6667, 0.3333, 0.0988], ["Ga", 0.8333, 0.6667, 0.0988], ["Ga", 0.8333, 0.1667, 0.0988], ["N", 0.1667, 0.6667, 0.111], ["N", 0.3333, 1.0, 0.111], ["N", 0.1667, 0.1667, 0.111], ["N", 0.3333, 0.5, 0.111], ["N", 0.5, 0.8333, 0.111], ["N", 0.5, 0.3333, 0.111], ["N", 0.6667, 0.6667, 0.111], ["N", 0.8333, 1.0, 0.111], ["N", 0.6667, 0.1667, 0.111], ["N", 0.8333, 0.5, 0.111], ["N", 0.0, 0.8333, 0.111], ["N", 1.0, 0.3333, 0.111], ["Ga", 0.1667, 0.6667, 0.1482], ["Ga", 0.3333, 1.0, 0.1482], ["Ga", 0.1667, 0.1667, 0.1482], ["Ga", 0.3333, 0.5, 0.1482], ["Ga", 0.5, 0.8333, 0.1482], ["Ga", 0.5, 0.3333, 0.1482], ["Ga", 0.6667, 0.6667, 0.1482], ["Ga", 0.8333, 1.0, 0.1482], ["Ga", 0.6667, 0.1667, 0.1482], ["Ga", 0.8333, 0.5, 0.1482], ["Ga", 0.0, 0.8333, 0.1482], ["Ga", 1.0, 0.3333, 0.1482], ["N", 0.0, 0.5, 0.1603], ["N", 0.1667, 0.8333, 0.1603], ["N", 0.0, 0.0, 0.1603], ["N", 0.1667, 0.3333, 0.1603], ["N", 0.3333, 0.6667, 0.1603], ["N", 0.3333, 0.1667, 0.1603], ["N", 0.5, 0.5, 0.1603], ["N", 0.6667, 0.8333, 0.1603], ["N", 0.5, 0.0, 0.1603], ["N", 0.6667, 0.3333, 0.1603], ["N", 0.8333, 0.6667, 0.1603], ["N", 0.8333, 0.1667, 0.1603], ["Ga", 0.0, 0.5, 0.1976], ["Ga", 0.1667, 0.8333, 0.1976], ["Ga", 0.0, 0.0, 0.1976], ["Ga", 0.1667, 0.3333, 0.1976], ["Ga", 0.3333, 0.6667, 0.1976], ["Ga", 0.3333, 0.1667, 0.1976], ["Ga", 0.5, 0.5, 0.1976], ["Ga", 0.6667, 0.8333, 0.1976], ["Ga", 0.5, 0.0, 0.1976], ["Ga", 0.6667, 0.3333, 0.1976], ["Ga", 0.8333, 0.6667, 0.1976], ["Ga", 0.8333, 0.1667, 0.1976], ["N", 0.1667, 0.6667, 0.2097], ["N", 0.3333, 1.0, 0.2097], ["N", 0.1667, 0.1667, 0.2097], ["N", 0.3333, 0.5, 0.2097], ["N", 0.5, 0.8333, 0.2097], ["N", 0.5, 0.3333, 0.2097], ["N", 0.6667, 0.6667, 0.2097], ["N", 0.8333, 1.0, 0.2097], ["N", 0.6667, 0.1667, 0.2097], ["N", 0.8333, 0.5, 0.2097], ["N", 0.0, 0.8333, 0.2097], ["N", 1.0, 0.3333, 0.2097], ["H", 0.3333, 1.0, 0.2291], ["H", 0.1667, 0.1667, 0.2291], ["H", 0.3333, 0.5, 0.2291], ["H", 0.5, 0.8333, 0.2291], ["H", 0.6667, 0.6667, 0.2291], ["H", 0.6667, 0.1667, 0.2291], ["H", 0.8333, 0.5, 0.2291], ["H", 0.0, 0.8333, 0.2291], ["H", 1.0, 0.3333, 0.2291], ["O", 0.6542, 0.8433, 0.5697], ["Zn", 0.1401, 0.3653, 0.7845], ["Zn", 0.0074, 0.7804, 0.7176], ["Ba", 0.367, 0.7278, 0.7606], ["N", 0.7265, 0.8162, 0.8921], ["N", 0.2323, 0.3558, 0.916], ["Zn", 0.3171, 0.5035, 0.583], ["Ba", 0.9734, 0.4452, 0.937], ["N", 0.1524, 0.8088, 0.573], ["Ba", 0.6988, 0.0352, 0.804], ["Zn", 0.3441, 0.6779, 0.635], ["N", 0.4992, 0.5136, 0.9609], ["Ba", 0.0167, 0.0312, 0.8228], ["Ba", 0.3519, 0.3626, 0.6403], ["N", 0.8256, 0.9268, 0.9034], ["Zn", 0.119, 0.0407, 0.7497], ["O", 0.8072, 0.0546, 0.8496], ["Ba", 0.3537, 0.3905, 0.8294], ["Zn", 0.2119, 0.3788, 0.7062], ["Ba", 0.3481, 0.0783, 0.795], ["N", 0.4888, 0.5055, 0.5732], ["Zn", 0.0014, 0.0175, 0.6313], ["O", 0.8296, 0.7749, 0.8369], ["Ba", 0.0494, 0.3915, 0.6472], ["O", 0.1135, 0.8593, 0.8087], ["Ba", 0.263, 0.131, 0.6931], ["O", 0.0675, 0.6622, 0.9736], ["N", 0.8607, 0.8071, 0.707], ["O", 0.6714, 0.3393, 0.5719], ["Zn", 0.5498, 0.3728, 0.955], ["O", 0.1679, 0.3348, 0.5673], ["Zn", 0.0137, 0.7981, 0.7751], ["Zn", 0.1655, 0.6434, 0.5828], ["Ba", 0.6064, 0.1322, 0.867], ["O", 0.111, 0.7685, 0.7463], ["O", 0.6396, 0.2736, 0.7302], ["O", 0.8215, 0.2995, 0.6246], ["Zn", 0.6613, 0.6739, 0.5724], ["O", 0.7367, 0.5949, 0.6521], ["Zn", 0.6234, 0.3587, 0.8262], ["Zn", 0.9362, 0.6831, 0.8211], ["O", 0.4052, 0.8761, 0.8592], ["O", 0.4113, 0.4011, 0.7026], ["O", 0.3382, 0.1902, 0.9613], ["O", 0.7093, 0.2515, 0.8223], ["Zn", 0.8715, 0.1005, 0.8843], ["Zn", 0.7832, 0.8012, 0.7408], ["Ba", 0.8978, 0.0726, 0.698], ["N", 0.9291, 0.931, 0.7646], ["Zn", 0.3017, 0.3732, 0.9508], ["O", 0.6565, 0.8578, 0.964], ["Zn", 0.5455, 0.0838, 0.7391], ["O", 0.124, 0.2569, 0.6772], ["Ba", 0.2261, 0.8836, 0.6422], ["O", 0.4308, 0.938, 0.966], ["O", 0.0054, 0.8513, 0.6222], ["O", 0.998, 0.9364, 0.9654], ["O", 0.3146, 0.5135, 0.7875], ["O", 0.5152, 0.0119, 0.7739], ["Zn", 0.397, 0.7065, 0.8489], ["O", 0.1046, 0.2054, 0.7315], ["Ba", 0.3528, 0.2398, 0.8905], ["Ba", 0.9207, 0.2261, 0.5855], ["O", 0.8629, 0.6174, 0.7877], ["O", 0.1055, 0.2006, 0.6191], ["Ba", 0.6326, 0.3878, 0.6862], ["O", 0.4027, 0.032, 0.9037], ["N", 0.2422, 0.6736, 0.9125], ["O", 0.8449, 0.2522, 0.8951], ["O", 0.2146, 0.5407, 0.6097], ["Ba", 0.6713, 0.7738, 0.6262], ["Zn", 0.4992, 0.3396, 0.5769], ["Zn", 0.2816, 0.9066, 0.728], ["O", 0.4355, 0.1925, 0.6547], ["Zn", 0.2074, 0.6843, 0.6937], ["O", 0.1744, 0.8433, 0.6945], ["N", 0.984, 0.0139, 0.5716], ["O", 0.3006, 0.084, 0.7414], ["Zn", 0.3618, 0.8409, 0.8962], ["N", 0.702, 0.3457, 0.9594], ["Zn", 0.2568, 0.5172, 0.8983], ["Ba", 0.4061, 0.3736, 0.7531], ["O", 0.5029, 0.0104, 0.5688], ["Zn", 0.7064, 0.8452, 0.8538], ["Zn", 0.8347, 0.755, 0.672], ["Zn", 0.1634, 0.1642, 0.5839], ["O", 0.9655, 0.6075, 0.8514], ["Ba", 0.9878, 0.4008, 0.8523], ["O", 0.2485, 0.1308, 0.8459], ["Ba", 0.574, 0.1448, 0.6169], ["Ba", 0.6565, 0.6623, 0.7953], ["Zn", 0.0101, 0.863, 0.5839], ["O", 0.8532, 0.9383, 0.6567], ["O", 0.191, 0.6569, 0.6577], ["O", 0.8342, 0.6817, 0.5692], ["Zn", 0.4862, 0.8411, 0.5836], ["O", 0.463, 0.8652, 0.6197], ["O", 0.5397, 0.3786, 0.796], ["Ba", 0.7798, 0.3733, 0.7723], ["O", 0.9929, 0.4828, 0.5694], ["O", 0.3406, 0.6767, 0.566], ["Zn", 0.3148, 0.9862, 0.5763], ["O", 0.5888, 0.6874, 0.7484], ["N", 0.333, 0.1654, 0.5731], ["O", 0.8747, 0.2021, 0.963], ["Ba", 0.7599, 0.7386, 0.9428], ["O", 0.5582, 0.765, 0.8281], ["O", 0.1797, 0.2023, 0.786], ["O", 0.4607, 0.619, 0.6512], ["O", 0.5677, 0.3845, 0.8587], ["O", 0.9441, 0.2581, 0.7834], ["O", 0.2625, 0.5211, 0.8584], ["Ba", 0.3899, 0.6897, 0.9524], ["Ba", 0.0111, 0.1255, 0.9363], ["Ba", 0.1739, 0.8685, 0.8579], ["O", 0.451, 0.9046, 0.7208], ["Ba", 0.8519, 0.5362, 0.6058], ["O", 0.2491, 0.5671, 0.7138], ["Ba", 0.7662, 0.6136, 0.8751], ["Ba", 0.5098, 0.6777, 0.699], ["Zn", 0.9814, 0.1321, 0.7644], ["Ba", 0.6421, 0.098, 0.9393], ["Ba", 0.2255, 0.9306, 0.9432]]}, "definitions": "The barrier for holes is the channel's valence edge less the insulator's, and that for electrons is the insulator's conduction edge less the channel's. By our own rule, the glass's valence edge passes over one filled level for every 20 anions, which in oxides usually puts it 0.2 to 0.7 eV under the highest, and with nitrogen can put it further. Its conduction edge passes over up to as many empty levels that are spread over fewer than ten atoms.", "run_times": ["r²SCAN and HSE06 on the channel's crystal (4 atoms): 11 s on 16 vCPUs (Intel Xeon).", "melt, quench and vibrations of the glass with PET-MAD, 6 runs (111 atoms): 1,650 to 3,143 s each on 4 vCPUs (AMD EPYC).", "r²SCAN relaxation of the glass in the DFT code, 6 runs (111 atoms): 178 to 2,429 s each on 16 vCPUs (AMD EPYC, Intel Xeon).", "levels of the glass in the DFT code, once with HSE06 and twice with dielectric-dependent PBE0, 6 runs (111 atoms): 497 to 896 s each on 16 vCPUs (AMD EPYC).", "melt and quench of the insulator on the channel with PET-MAD, 10 runs (291 atoms): 720 to 1,824 s each on 16 vCPUs (AMD EPYC, Intel Xeon).", "r²SCAN relaxation of the stack in the DFT code, 10 runs (381 atoms): 644 to 1,978 s each on 16 vCPUs (AMD EPYC, Intel Xeon)."]}